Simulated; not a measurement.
{"formula": "SrMoO4", "space_group": "I4_1/a", "property": "sound speeds, the Debye temperature, and rough estimates of the thermal conductivity", "method": {"name": "Christoffel's equation for sound, starting from the crystal as relaxed in AM05", "program": "VASP 6.6.1", "run_in": "AM05", "by_quantity": ["Debye temperature, longitudinal speed of sound, transverse speed of sound: AM05, from the elastic constants"], "in_general": "The elastic constants, from strained cells in the ground state's own method, give the speeds and the Debye temperature. Cahill's model gives the conductivity of a glass, and Slack's formula a rough one for the crystal, with no scattering calculated and the anharmonicity guessed from Poisson's ratio. In our test on 51 measured crystals, with r²SCAN's elastic constants, Slack's was typically off by a factor of 2.6, either way. The ground state's own program gives the stresses. Our own scripts fit the elastic constants to them, and apply the published formulas."}, "structure": {"origin_choice": 2, "cell": {"a": 5.411, "c": 12.016}, "sites": [["Sr", "4a", 0, 0.25, 0.125], ["Mo", "4b", 0, 0.25, 0.625], ["O", "16f", 0.1363, 0.0128, 0.7063]], "relaxed_in": "AM05", "starting_structure": "a measured one from the Crystallography Open Database"}, "values": {"longitudinal_sound_speed_of_a_polycrystal_in_km/s": 4.81, "shear_sound_speed_of_a_polycrystal_in_km/s": 2.61, "Debye_mean_of_the_sound_speeds_in_km/s": 2.9, "highest_sound_speed_in_any_direction_in_km/s": 5.25, "lowest_sound_speed_in_any_direction_in_km/s": 2.19, "acoustic_impedance_of_a_polycrystal_in_MRayl": 22.5, "Debye_temperature_from_the_elastic_constants_in_K": 353, "least_lattice_thermal_conductivity_at_300_K_by_Cahill's_model_in_W/(m_K)": 0.85, "lattice_thermal_conductivity_at_300_K_by_Slack's_formula_in_W/(m_K)": 3.0}, "notes_on_the_results": {"notes": ["Sound, from the elastic constants by VASP's AM05: in a polycrystal 4.81 km/s lengthwise and 2.61 in shear, from a bulk modulus of 65.6 GPa, a shear modulus of 31.9 GPa and a density of 4.67 g/cm³. Its acoustic impedance is 22.5 MRayl.", "The three waves' speeds in km/s are 4.94, 2.83 and 2.60 along a; 4.55, 2.60 and 2.60 along c. Over all directions they range from 2.19 to 5.25.", "Debye temperature: 353 K, from a mean speed of 2.90 km/s, which is over the single crystal's directions and weights the slowest waves most.", "Cahill's model gives 0.85 W/(m K) at 300 K for the conductivity that its lattice would have as a glass, which is roughly the least that it could have.", "Slack's formula gives 3 W/(m K) at 300 K, for 12 atoms in the primitive cell and a Grüneisen parameter of 1.72, which is only guessed from Poisson's ratio, 0.29. No scattering of phonons was calculated."]}, "run_times": {"this_calculation": ["The learned potential PET-OMat, finite-difference Hessian to precondition DFT's relaxation, 5 runs (12 atoms): 10 to 12 s each on 4 vCPUs (AMD EPYC), summing to 53 s.", "VASP, AM05 relaxation in a fixed cell for the elastic constants, 5 runs (12 atoms, 128 k-points): from 93 s (2 steps) to 5.7 min (4 steps) on 16 vCPUs (AMD EPYC), summing to 20 min.", "Together these used 5.5 vCPU-hours."]}}